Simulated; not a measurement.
{"film": "borosilicate glass with four B to 15 Si", "gas": "N₂", "method": "Plane-wave PAW DFT in VASP 6.6.1, at Γ, in fixed periodic cells with one neutral molecule or atom of the gas. The learned potential PET-MAD-S 1.6, with D3, proposed the sites and paths, and chose the optimiser's steps. Any structure here was then relaxed on r²SCAN+rVV10's own forces, with a cutoff of 400 eV and VASP's standard PAW datasets for most non-metals. Those settings also gave the vibrations, and leave multiple bonds such as N₂'s about 1% too long. Energies are single points at those structures, with more accurate datasets and a cutoff of 600 eV, in r²SCAN+rVV10, rev-vdW-DF2, PBE0-D3(BJ) and r²SCAN. The last lacks long-range dispersion, and any of them may prefer another site or path than the first's. Spin is assumed to be absent. Energies have no zero-point or thermal term, unless they say so.", "cells": "The film is modelled by 5 periodic cells, with no surface, which were chosen from 12 for a low energy and a wide gap. Each was built from chosen groups, with no dangling bond, by Wooten, Winer and Weaire's bond switching on our own rough springs, at a chosen 2.12 g/cm³, so its chemistry is assumed, and a deposited film has more defects. The learned potential PET-MAD-S 1.6 then relaxed each, with or without a brief anneal, and kept whichever of 40 or more local disturbances lowered it, and r²SCAN+rVV10 relaxed it to zero stress. This case tried 5 of them, with their atoms relaxed again in VASP.", "check_against_measurements": "This case has no verdict of its own. r²SCAN+rVV10's medians, with zero-point energy, were compared with measurements by marks that were set beforehand. For He, Ne, H₂, O₂, Ar and N₂ in plain, melt-quenched amorphous SiO₂ they're 0.07 eV from silica glass's heats of solution on average, and five bind too strongly. That passes the mark of 0.1 eV, but is 64% of their mean size, so it shows little more than that they're small. SiO₂ of ordinary density that was built by bond switching does the same.", "known_errors": "These are in r²SCAN+rVV10, with percentages of the values' mean size. A case's cells scatter by 0.12 eV (33%) on average, as a standard deviation, so a median of five is itself rough. In cells of 22 films, nearly all of light elements, eight k-points, relaxing at the final settings, or single points in a second code (our DFT code) each moved the value by at most 0.006 eV (under 2%) on average, as did eight copies of the cell with one molecule, in the learned potential. A harder search from another seed found a site more than 0.05 eV lower in 1 of 30 cells, by 0.38 eV (57% of that one).", "film_alone": {"atoms_in_a_cell": {"Si": 30, "B": 8, "O": 72}, "density_g_per_cm3": 2.19, "median_gap_at_Γ_eV": {"r²SCAN+rVV10": 6.21, "rev-vdW-DF2": 5.44, "PBE0-D3(BJ)": 8.28, "r²SCAN": 6.35}}, "definitions": "A cell's energy of solution is that of moving one molecule or atom from the vacuum to the lowest site found in that cell, and is negative where it binds. The gas has to stay whole, with no new covalent bond, though it may bind to a metal's ion, and H₂O, NH₃, HF and H₂ to any cation. The potential relaxed it from dozens of starts in each cell, and r²SCAN+rVV10 from the lowest few of those. A real film also has rare sites that cells so small lack, which could hold the first of a gas more tightly. The gas's vibrations are harmonic, with the film held. One whose force constant is negative or under 0.05 eV/Å² is listed as soft, and is raised to that wherever it's used. The film's strain energy is that of its atoms as they stand, with the gas taken away, minus the relaxed film's. Two of the film's atoms count as bonded up to 0.33 Å beyond their covalent radii's sum, but not a metal to a metal, Si or Ge, nor two cations that only share an edge. A bond is listed as broken or made only if their distance also changes by more than 0.5 Å.", "cells_with_a_value": 5, "free_gas_in_r²SCAN+rVV10": {"bonds_Å": [1.111], "wavenumbers_per_cm": [2500]}, "median_energy_of_solution_eV": {"r²SCAN+rVV10": -0.32, "rev-vdW-DF2": -0.29, "PBE0-D3(BJ)": -0.3, "r²SCAN": -0.1}, "methods_with_dispersion_agree": {"on_the_sign": true, "spread_eV": 0.03, "as_a_percent_of_r²SCAN+rVV10's": 9}, "r²SCAN+rVV10's_median_with_the_gas's_zero-point_energy_eV": -0.29, "by_cell": {"cell 1": {"energy_above_the_free_gas_eV": {"r²SCAN+rVV10": -0.32, "rev-vdW-DF2": -0.32, "PBE0-D3(BJ)": -0.32, "r²SCAN": -0.11}, "r²SCAN+rVV10": {"zero-point_energy_above_the_free_gas's_eV": 0.02, "gas's_wavenumbers_per_cm": ["soft", 50, 70, 80, 100, 2490], "gas's_bonds_Å": [1.112], "nearest_contacts_Å": "N···O 3.24, N···O 3.26, N···O 3.29, N···O 3.29, N···O 3.30, N···B 3.38", "gas's_Bader_charge": 0.0, "from_its_centre_to_the_untouched_film's_nearest_atom_Å": 3.52, "film's_largest_move_Å": "O 0.03", "film's_strain_energy_eV": 0.0, "film's_bonds_changed": "none", "gas's_atoms_from_its_centre_Å": "N 0.52 0.21 0.00; N -0.52 -0.21 0.00", "film's_atoms_within_4_Å_of_that_centre": "O -1.39 2.87 1.46; O -0.75 -3.41 -0.50; O -2.98 1.93 -0.37; O 3.04 -1.73 0.84; O -1.93 -2.62 1.74; O -3.42 -0.42 -1.48; O 2.87 0.38 2.48; O -0.16 -1.98 -3.29; O 0.56 3.84 -0.01; B -3.67 -1.31 -0.49; O 3.88 0.66 0.04; Si 3.74 -0.33 1.31; O 2.30 -1.10 -3.06"}}, "cell 2": {"energy_above_the_free_gas_eV": {"r²SCAN+rVV10": -0.3, "rev-vdW-DF2": -0.28, "PBE0-D3(BJ)": -0.3, "r²SCAN": -0.1}, "r²SCAN+rVV10": {"zero-point_energy_above_the_free_gas's_eV": 0.02, "gas's_wavenumbers_per_cm": [40, 40, 70, 80, 110, 2500], "gas's_bonds_Å": [1.112], "nearest_contacts_Å": "N···O 3.06, N···B 3.10, N···O 3.20, N···O 3.26, N···O 3.30, N···O 3.37", "gas's_Bader_charge": 0.0, "from_its_centre_to_the_untouched_film's_nearest_atom_Å": 3.22, "film's_largest_move_Å": "O 0.10", "film's_strain_energy_eV": 0.0, "film's_bonds_changed": "none", "gas's_atoms_from_its_centre_Å": "N -0.24 0.49 -0.08; N 0.24 -0.49 0.08", "film's_atoms_within_4_Å_of_that_centre": "O 0.92 0.21 -3.12; O -1.72 -2.84 0.20; O 2.42 1.78 -1.54; O 2.93 -0.47 1.83; B -0.54 -3.49 -0.02; Si 1.69 1.63 -2.99; O 0.89 3.70 -0.62; O 0.30 -3.73 1.03; Si 2.39 3.07 -0.54; O 2.63 2.76 1.03; O 2.78 -2.79 0.64"}}, "cell 3": {"energy_above_the_free_gas_eV": {"r²SCAN+rVV10": -0.28, "rev-vdW-DF2": -0.29, "PBE0-D3(BJ)": -0.29, "r²SCAN": -0.08}, "r²SCAN+rVV10": {"zero-point_energy_above_the_free_gas's_eV": 0.01, "gas's_wavenumbers_per_cm": ["soft", "soft", 40, 60, 80, 2490], "gas's_bonds_Å": [1.112], "nearest_contacts_Å": "N···O 3.21, N···O 3.26, N···B 3.27, N···O 3.52, N···O 3.55, N···O 3.61", "gas's_Bader_charge": -0.01, "from_its_centre_to_the_untouched_film's_nearest_atom_Å": 3.4, "film's_largest_move_Å": "O 0.02", "film's_strain_energy_eV": 0.0, "film's_bonds_changed": "none", "gas's_atoms_from_its_centre_Å": "N -0.07 0.36 -0.42; N 0.07 -0.36 0.42", "film's_atoms_within_4_Å_of_that_centre": "O -2.94 -1.61 0.69; O 1.17 0.51 3.31; O -2.08 -2.35 -1.70; O 0.99 -2.08 -2.91; B 0.50 -0.63 3.65; O -3.72 0.79 0.04; O -2.92 0.28 2.50; Si -3.72 -0.30 1.23; O 1.98 -3.31 -0.82; B 0.22 3.80 1.04; O -0.84 -0.67 3.80; O -1.06 3.56 1.45"}}, "cell 4": {"energy_above_the_free_gas_eV": {"r²SCAN+rVV10": -0.32, "rev-vdW-DF2": -0.31, "PBE0-D3(BJ)": -0.32, "r²SCAN": -0.1}, "r²SCAN+rVV10": {"zero-point_energy_above_the_free_gas's_eV": 0.02, "gas's_wavenumbers_per_cm": ["soft", 50, 70, 80, 90, 2500], "gas's_bonds_Å": [1.112], "nearest_contacts_Å": "N···B 3.11, N···O 3.19, N···O 3.20, N···O 3.22, N···O 3.29, N···O 3.44", "gas's_Bader_charge": -0.01, "from_its_centre_to_the_untouched_film's_nearest_atom_Å": 3.21, "film's_largest_move_Å": "O 0.04", "film's_strain_energy_eV": 0.0, "film's_bonds_changed": "none", "gas's_atoms_from_its_centre_Å": "N 0.07 0.21 0.51; N -0.07 -0.21 -0.51", "film's_atoms_within_4_Å_of_that_centre": "O -2.69 -1.60 0.76; O 2.23 1.51 -1.91; O 0.09 -3.34 0.92; O -0.63 3.03 1.85; O -3.28 1.50 -0.28; B 0.10 2.34 2.77; O 2.03 -2.10 2.33; B 1.45 2.47 -2.44; O 1.48 2.24 2.68; O 2.24 3.07 0.32; O 3.84 0.46 -0.13; O 0.49 -0.71 3.89"}}, "cell 5": {"energy_above_the_free_gas_eV": {"r²SCAN+rVV10": -0.32, "rev-vdW-DF2": -0.27, "PBE0-D3(BJ)": -0.29, "r²SCAN": -0.08}, "r²SCAN+rVV10": {"zero-point_energy_above_the_free_gas's_eV": 0.03, "gas's_wavenumbers_per_cm": [50, 90, 100, 110, 130, 2500], "gas's_bonds_Å": [1.112], "nearest_contacts_Å": "N···O 3.08, N···O 3.09, N···O 3.09, N···O 3.13, N···O 3.20, N···O 3.21", "gas's_Bader_charge": -0.01, "from_its_centre_to_the_untouched_film's_nearest_atom_Å": 3.16, "film's_largest_move_Å": "O 0.08", "film's_strain_energy_eV": 0.0, "film's_bonds_changed": "none", "gas's_atoms_from_its_centre_Å": "N -0.38 -0.25 0.32; N 0.38 0.25 -0.32", "film's_atoms_within_4_Å_of_that_centre": "O -2.40 0.24 -2.13; O 3.12 -0.53 0.83; O 0.10 -1.01 -3.14; O 1.96 -2.70 0.00; O 0.62 3.34 0.11; O -1.45 1.07 2.90; O -1.78 2.77 0.96; O -1.84 -2.25 -1.83; O 2.91 2.05 0.42; Si -3.02 -1.17 -1.61; B -1.36 -0.20 3.39; O -3.51 -1.13 -0.08; O -0.16 -0.78 3.61; Si 3.27 -1.80 -0.18; Si -2.58 1.87 2.04; O -3.54 0.75 1.38; Si -0.80 -2.33 -3.08; B 1.19 -3.79 0.24; O 3.38 -1.29 -1.71"}}}, "run_times": ["r²SCAN+rVV10 relaxation and vibrations of the free gas, in VASP (2 atoms): 443 s on 16 vCPUs (Intel Xeon).", "single points in r²SCAN+rVV10, then rev-vdW-DF2, then r²SCAN, then PBE0-D3(BJ), in VASP, 16 runs (2 to 112 atoms): 156 to 1,938 s each on 16 vCPUs (AMD EPYC, Intel Xeon).", "r²SCAN+rVV10 relaxation of the film alone, in VASP, 10 runs (110 atoms): 258 to 868 s each on 16 vCPUs (AMD EPYC, Intel Xeon).", "the search for sites and paths with the learned potential PET-MAD-S 1.6, 5 runs (112 atoms): 2,077 to 4,756 s each on 16 vCPUs (AMD EPYC, Intel Xeon).", "r²SCAN+rVV10 relaxation of the gas at a site, in VASP, 19 runs (112 atoms): 224 to 3,120 s each on 16 vCPUs (AMD EPYC, Intel Xeon).", "r²SCAN+rVV10 search for the saddle at a top, in VASP, 16 runs (112 atoms): 354 to 1,577 s each on 16 vCPUs (AMD EPYC, Intel Xeon).", "r²SCAN+rVV10 relaxations from both sides of the highest top, in VASP, 5 runs (112 atoms): 1,358 to 3,834 s each on 16 vCPUs (AMD EPYC, Intel Xeon).", "single points in r²SCAN+rVV10, in VASP, 10 runs (110 atoms): 241 to 340 s each on 16 vCPUs (AMD EPYC, Intel Xeon).", "r²SCAN+rVV10 vibrations of the gas in the held film, in VASP, 10 runs (112 atoms): 565 to 1,077 s each on 16 vCPUs (AMD EPYC, Intel Xeon)."]}